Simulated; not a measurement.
{"formula": "Bi2TeS2", "space_group": "R3m", "property": "point defect", "of": {"defect": "Te vacancy"}, "method": {"name": "r²SCAN+rVV10 supercell at one k-point, searched from several starting structures in PBEsol, corrected for its size, and set against HSE06's band edges", "program": "VASP 6.6.1, with our DFT code for the band edges and the permittivity, and pydefect 0.10.1 for the correction", "known_error": "Seven anion vacancies' levels were 0.6 eV from measured ones on average; formation energies were 0.5 eV off for Schottky and Frenkel pairs, nearly all in halides, and a like calculation of neutral oxygen vacancies was 0.8 eV off."}, "notes": ["Charges from +2 to 0 were calculated, in a supercell of 50 atoms whose images lie 10.9 Å apart. There, at one mean-value k-point, away from Γ, VASP relaxed seven defect structures with PBEsol, and then, with r²SCAN+rVV10, the best at each charge that the defect held. A relaxation stops, often at its first step in the second functional, once it is predicted to gain under 4 meV more in the first or 8 meV in the second, and that gain is counted. One that runs out of steps may have up to 50 meV left. The size correction (after Kumagai and Oba) uses a static permittivity of 14 to 89 by axis.", "The remaining notes are on the crystal's structure and ground state.", "The ground state's two gaps alone don't show whether spin–orbit coupling has inverted the bands.", "Without spin–orbit coupling, the gap in r²SCAN+rVV10 of a compound of Pb, Bi or Po can be far wider than the real one, as it is in PbTe and Bi₂Te₃.", "With spin–orbit coupling a gap in r²SCAN+rVV10 is usually too narrow, unless the bands are inverted, so it needn't be nearer the real one than the gap without."], "caution": "Some of these results are doubtful; see the notes after them.", "values": {"host_band_gap_eV": 1.16, "stable_charges": [2, 0], "further_charges_may_be_stable": true, "transition_levels": [{"charges": "+2/0", "above_valence_band_eV": 0.75, "below_conduction_band_eV": 0.4}], "formation_energy_with_fermi_level_at_valence_band_top_eV": {"+2": -0.49, "+1": 0.43, "0": 1.02}, "formation_energy_with_fermi_level_in_mid_gap_eV": 0.67, "growth_for_these_energies": {"favours_the_defect": "most", "chemical_potentials_from_elements_at_0_K_eV": {"Te": -0.47}, "in_equilibrium_with": ["the phases into which the crystal would decompose, in its place", "elemental Bi", "solid Bi₂S₃ from the Materials Project", "solid Bi₂Te₂S from the Materials Project"]}, "opposite_growth": {"chemical_potentials_from_elements_at_0_K_eV": {"Te": 0.0}, "in_equilibrium_with": ["the phases into which the crystal would decompose, in its place", "elemental Te"], "adds_to_formation_energy_eV": 0.47}, "capture_of_a_carrier": {"charge_before": 0, "captures": "hole", "zero_phonon_line_eV": 0.59, "relaxation_energy_eV": 0.4, "mean_phonon_energy_meV": 11, "huang_rhys_factor": 36.9, "classical_barrier_to_nonradiative_capture_eV": 0.02, "emission_peak_if_radiative_eV": null, "emission_width_at_300_K_eV": null}}, "structure": {"cell": {"a": 4.135, "c": 29.173}, "sites": [["Bi", "3a", 0, 0, 0], ["Bi", "3a", 0, 0, 0.2097], ["Te", "3a", 0, 0, 0.3957], ["S", "3a", 0, 0, 0.6035], ["S", "3a", 0, 0, 0.829]], "relaxed_in": "r²SCAN+rVV10", "starting_structure": "a calculated one, made by putting other elements into a structure from the Materials Project or the Crystallography Open Database and relaxing it with the learned potential PET-OMat"}, "ground_state": {"method": "r²SCAN+rVV10", "program": "our DFT code", "energy_above_hull_meV_per_atom": 21, "magnetic_order": "none"}, "notes_on_the_results": {"notes": ["Aligned by the mean electrostatic potential, HSE06's valence-band top lies 0.18 eV below r²SCAN+rVV10's, and its conduction-band bottom 0.06 eV above r²SCAN+rVV10's, whose gap is 0.92 eV with the supercell's settings. These values leave out spin–orbit coupling, which narrows the ground state's gap by 0.73 eV. Unless it is said below, a deep level stays put while those edges move, so its depth changes by that edge's shift.", "The level (+2/0) takes more than one electron at once (negative U), and there the charge +1 lies 0.16 eV higher.", "At a charge of +2, its 3 nearest Bi (at first 3.00 Å away) move about 0.1 Å outwards. At a charge of 0, its 3 nearest Bi (at first 3.00 Å away) move by up to 0.3 Å inwards.", "These energies put the crystal 21 meV per atom above its competing phases of other formulas, which is within the functional's error, so it is taken as level with them, which narrows the chemical potentials' range or fixes them.", "At a charge of 0 the defect can capture a hole from the valence-band top, which frees 0.59 eV. The atoms then move, by 5.8 amu^½ Å in mass-weighted distance, and give 0.40 eV to phonons, so the emission peaks at 0.19 eV. Of that relaxation, 0.08 eV is the correction for the cell's size, mostly for the ions' polarisation beyond it. The motion and its forces are only those within the cell. By the forces that set off that motion, the phonons' mean energy is 11 meV, and so the Huang–Rhys factor is 37. That makes the band 0.16 eV wide at half its height in the cold, and 0.34 eV at 300 K. The two states' parabolas cross 0.02 eV up, which is the classical barrier to capture without light. Any error in HSE06's gap passes into these energies. This capture is at the level (+1/0), 0.59 eV above the valence-band top and 0.56 eV below the conduction-band bottom. That isn't among the levels above, since the state at a charge of +1 misses being stable by 0.16 eV where it comes nearest. In that state, with one unpaired electron and 62% of the atoms' spin on three Bi and two S, its 3 nearest Bi (at first 3.00 Å away) move about 0.05 Å inwards. Stiff modes rule the phonons' mean energy, so the Huang–Rhys factor is a lower bound. By these energies so much of what the capture frees goes to phonons that it would hardly give light, so its peak and width are only for information. In our tests in GaN, this method's emission peaks were 0.15 to 0.9 eV too low.", "No run was made at a negative charge, since the search stops where PBEsol shows no level of the defect's own for more electrons, so such a state isn't ruled out.", "With the Fermi level less than 0.24 eV above the valence-band top its energy is below zero, so it would form until it had pushed the Fermi level back."]}, "run_times": {"this_property": ["Our DFT code, r²SCAN single point, 2 runs (5 atoms): 4 s (100 k-points) and 9 s (338 k-points) on 4 vCPUs.", "Our DFT code, r²SCAN single point with band energies, 3 runs (5 atoms): from 5 s (200 k-points, bands at 7 k-points) to 20 s (200 k-points, bands at 104 k-points) on 4 vCPUs (Intel Xeon), summing to 31 s.", "Our DFT code, HSE06 single point with band energies (5 atoms, 121 k-points, bands at 4 k-points): 70 s on 16 vCPUs (Intel Xeon).", "Our DFT code, r²SCAN DFPT Γ-point phonons, permittivity and Born charges with their ground state (5 atoms, 200 k-points, 675-point k-mesh for the density and further k-points of its own for the field's response): 1.7 min on 4 vCPUs (AMD EPYC).", "pydefect, finite-size charge corrections, 8 runs: 2 to 3 s each on 4 vCPUs, summing to 20 s.", "Its runs, timed or not, include those on the perfect crystal, and any on an element, but not those behind its hull of competing phases."]}}